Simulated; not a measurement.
{"formula": "C6H10N8O12Sr", "space_group": "C2/c", "property": "band gap", "method": {"name": "HSE06, without phonons or spin–orbit coupling, but for the values that name the coupling", "program": "dft", "known_error": "In our tests on 150 semiconductors to which it gave 1 to 4 eV, HSE06 missed the measured gap by 0.3 eV on average, and was up to about 1 eV too narrow in ionic ones."}, "notes": ["Coordinates of k are in the reciprocal axes of the conventional cell."], "structure": {"cell": {"a": 16.761, "b": 6.14, "c": 14.972, "beta": 111.25}, "sites": [["Sr", "4e", 0, 0.1648, 0.25], ["C", "8f", 0.2034, 0.0231, 0.4473], ["C", "8f", 0.2034, 0.4345, 0.105], ["C", "8f", 0.22, 0.0356, 0.8166], ["O", "8f", 0.0385, 0.1692, 0.6635], ["O", "8f", 0.0652, 0.3303, 0.0297], ["O", "8f", 0.0805, 0.4773, 0.8387], ["O", "8f", 0.0868, 0.1356, 0.4791], ["O", "8f", 0.1174, 0.3382, 0.1856], ["O", "8f", 0.2033, 0.0544, 0.5985], ["N", "8f", 0.1234, 0.3647, 0.1058], ["N", "8f", 0.1602, 0.0225, 0.3518], ["N", "8f", 0.1619, 0.074, 0.5121], ["N", "8f", 0.2142, 0.4709, 0.0216], ["H", "8f", -0.0067, 0.2799, 0.6506], ["H", "8f", 0.047, 0.1507, 0.6033], ["H", "8f", 0.1038, 0.4096, 0.795], ["H", "8f", 0.1277, 0.4786, 0.9016], ["H", "8f", 0.207, 0.0558, 0.7412]], "relaxed_in": "r²SCAN+rVV10", "starting_structure": "a measured one from the Crystallography Open Database"}, "values": {"band_gap_eV": 2.98, "gap_type": "indirect", "valence_top_at": "Γ", "conduction_bottom_at": "zone-boundary point k = (1, 0, 0)", "least_direct_gap_eV": 3.02, "least_direct_gap_at": "zone-boundary point k = (1, 0, 0)", "band_gap_with_spin_orbit_eV": 2.98}, "ground_state": {"method": "r²SCAN+rVV10", "program": "dft", "energy_above_hull_meV_per_atom": 471, "band_gap_eV": 2.23, "magnetic_order": "none"}, "notes_on_the_results": {"notes": ["Spin–orbit coupling doesn't change the gap in r²SCAN on this structure, and so is taken not to change HSE06's.", "The remaining notes are on the crystal's structure and ground state.", "Its volume ends 6% smaller than in the measured structure from which it began. The calculation leaves out thermal and zero-point expansion."]}, "run_times": {"this_property": ["HSE06 single point with band energies (74 atoms, 25 k-points, bands at 5 k-points): 49 s on 32 vCPUs (AMD EPYC).", "r²SCAN single point, 2 runs (74 atoms): 11 s (25 k-points) and 22 s (72 k-points) on 16 vCPUs (AMD EPYC).", "r²SCAN single point with band energies, 2 runs (74 atoms, 25 k-points): 17 s (bands at 12 k-points) and 30 s (bands at 52 k-points) on 16 vCPUs (AMD EPYC).", "r²SCAN+SOC single point with band energies (74 atoms, 25 k-points, with a search for the band edges over many further k-points): 47 s on 16 vCPUs (AMD EPYC).", "Together these used 60 vCPU-minutes.", "Of these, the runs added for a study of the band edges with spin–orbit coupling (methods run: r²SCAN, r²SCAN+SOC) used 34 vCPU-minutes.", "A calculation may also rest on runs that weren't added for it."]}}